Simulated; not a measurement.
{"formula": "Hf3TaNi12", "space_group": "P4/mmm", "property": "Bader charges", "method": {"name": "r²SCAN, with Bader's analysis of the density", "program": "our DFT code", "known_error": "In our tests on over 100 crystals, our DFT code's and VASP's mean charges of an element differed by 0.01 e in the median, and by about 0.3 e at most, in perchlorates, where our DFT code's match a calculation with all the electrons."}, "notes": ["Sites are numbered by element in the order of the structure's list, and are given only where an element's atoms differ by 0.05 e or more.", "A Bader charge is not an oxidation state: in a salt it's usually smaller, and in an alloy it also counts how the atoms share the space.", "Our own script averages the atoms' charges, and gives any maximum of the density on a bond between two like atoms of a non-metal or metalloid to those atoms.", "Electrons between the atoms, as in an electride, count as an atom's unless the density has a maximum there.", "The values leave out spin–orbit coupling."], "structure": {"cell": {"a": 3.688, "c": 14.712}, "sites": [["Hf", "1a", 0, 0, 0], ["Hf", "2g", 0, 0, 0.2513], ["Ta", "1b", 0, 0, 0.5], ["Ni", "1c", 0.5, 0.5, 0], ["Ni", "1d", 0.5, 0.5, 0.5], ["Ni", "2h", 0.5, 0.5, 0.2531], ["Ni", "4i", 0, 0.5, 0.1262], ["Ni", "4i", 0, 0.5, 0.3795]], "relaxed_in": "r²SCAN", "starting_structure": "a calculated one from the Alexandria database"}, "values": {"mean_charges_e": {"Hf": 1.63, "Ta": 1.35, "Ni": -0.52}, "charges_of_unlike_sites_e": {"Ni1": -0.55, "Ni2": -0.43, "Ni3": -0.55, "Ni4": -0.54, "Ni5": -0.5}, "mean_basin_volumes_Å3": {"Hf": 11.9, "Ta": 12.6, "Ni": 12.7}}, "ground_state": {"method": "r²SCAN", "program": "our DFT code", "energy_above_hull_meV_per_atom": 72, "magnetic_order": "none"}, "run_times": {"this_property": ["Our DFT code, r²SCAN single point with Bader charges (16 atoms, 1,014 k-points): 20 s on 16 vCPUs (AMD EPYC)."]}}